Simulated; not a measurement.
{"formula": "Ba2LaRhO6", "space_group": "Fm-3m", "property": "orbital make-up of the electronic states", "method": {"name": "r²SCAN, with Löwdin's projections of the states", "program": "our DFT code", "known_error": "In our tests on 61 crystals, our DFT code and VASP agreed within 0.05 eV on a centre and 1 point on a share nine times in ten, but another choice of orbitals often changes a share by 10 to 60% of itself, and typically moves a centre by 0.1 eV, or by 0.3 for an early metal's d and 0.7 for a metal's p."}, "notes": ["Our DFT code projects the states on free atoms' orbitals, made orthogonal by Löwdin's method, and our own script averages over energy, so counts and shares are approximate.", "A shell's centre is the mean energy of the middle 80% of its filled states, over all its element's atoms, and its marks are the means around their 10% and 90% points. Its count includes its share of the bonds, so a formally empty shell has one too.", "What a shell has below the lowest energy that is counted, as in the 2s bands of N, O and F, is left out, so its count can be short.", "Energies are from the Fermi level, and states are counted down to −12 eV, or −17 for Ba 5p. A shell may have gaps between its marks, so its centre is a mean and needn't be a level. Weight in a distant band can pull a mark far out, and the centre too.", "Densities of states are of both spins, and are converged to about 5%, except beside narrow peaks and in dips. Those at the Fermi level are averaged over about 0.1 eV, so beside a steep edge they take in its tail.", "The rest of the states lies in shells that aren't named, such as most elements' outer s, or in no orbital, as between the atoms. Most metals' empty p shells aren't projected on, so their neighbours' counts and shares take in part of that weight.", "The empty d shell of Ba is projected on for the shares, and not for the counts.", "The d shells of Ba and La are wide enough to take in part of the neighbours' states, so their weight in the filled states and at the Fermi level can be too high.", "The f shell of La is empty in the free atom, so its count is mixed in from other states, and its weight in the filled states and at the Fermi level depends much on the projection.", "These states are calculated without spin–orbit coupling, which would split Ba 5p.", "The remaining notes are on the crystal's structure and ground state.", "Without a U, r²SCAN can turn an insulating oxide or halide with moments into a metal.", "r²SCAN can give a metal moments that are too large, or that the real one lacks, and can choose the wrong order."], "caution": "The crystal's structure or ground state is in some doubt; see the notes after the results.", "values": {"filled_shells": {"Ba 5p": {"electrons_per_atom": 5.9, "centre_eV": -12.07, "lower_mark_eV": -12.3, "upper_mark_eV": -11.8}, "La 5d": {"electrons_per_atom": 1.4, "centre_eV": -3.14, "lower_mark_eV": -5.7, "upper_mark_eV": -1.3}, "La 4f": {"electrons_per_atom": 0.3, "centre_eV": -2.27, "lower_mark_eV": -4.4, "upper_mark_eV": -1.1}, "Rh 4d": {"electrons_per_atom": 6.6, "centre_eV": -4.35, "lower_mark_eV": -5.9, "upper_mark_eV": -0.6}, "O 2p": {"electrons_per_atom": 4.9, "centre_eV": -2.66, "lower_mark_eV": -5.2, "upper_mark_eV": -1.2}}, "states_at_the_fermi_level_per_eV_per_atom": 0.38, "mean_states_per_eV_per_atom_in_ranges_from_the_fermi_level": {"−1.5 to 0 eV": 0.5, "−0.3 to 0 eV": 0.26, "0 to 0.3 eV": 0.5, "0 to 1.5 eV": 0.13}, "shares_at_the_fermi_level_percent": {"Rh 4d": 52, "O 2p": 37, "Ba 5d": 4, "La 5d": 3, "La 4f": 1, "the rest": 3}, "states_at_the_fermi_level_per_eV_per_atom_of_its_element": {"Ba 5d": 0.073, "La 5d": 0.11, "La 4f": 0.04, "Rh 4d": 1.97, "O 2p": 0.23}}, "structure": {"cell": {"a": 8.556}, "sites": [["Ba", "8c", 0.25, 0.25, 0.25], ["La", "4a", 0, 0, 0], ["Rh", "4b", 0.5, 0.5, 0.5], ["O", "24e", 0.272, 0, 0]], "relaxed_in": "r²SCAN", "starting_structure": "a calculated one from the Alexandria database"}, "ground_state": {"method": "r²SCAN", "program": "our DFT code", "energy_above_hull_meV_per_atom": 0, "magnetic_order": "ferromagnetic"}, "notes_on_the_results": {"notes": ["Within 1.5 eV of the Fermi level the density of states, per eV and atom and averaged over about 0.1 eV, is highest (1.10) at −1.45 eV. Within 1.5 eV of the Fermi level it is lowest (0.000) at +1.45 eV.", "The remaining notes are on the crystal's structure and ground state.", "The Rh ions lie on a symmetry axis and, by a rough count from the net moment, may have their d level partly filled. Uniform strains that split it led to no clearly lower state, but no run started from a Jahn–Teller distortion that alternates from ion to ion. So r²SCAN could have missed a gap that needs such a distortion, or an order of the orbitals or charges.", "The ground state leaves out spin–orbit coupling, which is strong on Rh, and can change or remove the moments, and with them the order and any gap."]}, "run_times": {"this_property": ["Our DFT code, r²SCAN single point with density of states, 2 runs (10 atoms, 7×7×7 k-mesh, 13×13×13 k-mesh for the density of states, spin-polarised): 15 to 18 s each on 16 vCPUs (AMD EPYC).", "Of these, the runs added for the analysis of the shells (methods run: r²SCAN) used 4.0 vCPU-minutes.", "Of these, the runs added for the analysis of the Fermi level (methods run: r²SCAN) used 4.8 vCPU-minutes.", "A calculation may also rest on runs that weren't added for it."]}}